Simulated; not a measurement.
{"material": "amorphous SiO₂/largely crystalline HfO₂ with an oxide layer of 50% Ca and 50% Ta", "family": "dipole layers between amorphous silica and largely crystalline hafnia", "design": {"dopant": "Ta", "codopant": "Ca", "share": 50}, "added_cations_1e14_per_cm2": {"Ca": 3.63, "Ta": 3.63}, "method": "Learned potentials made this structure. NEP89 quenched the two films, and PET-MAD relaxed them, and then, with every mass set to 25 u, melted the middle of the stack at 5000 K, held it at 3200 K for 4.5 ps, cooled it to 1400 K in 9 ps and then to 100 K, and relaxed it. r²SCAN at 500 eV (PAW, Γ point, dipole correction) then relaxed it for up to 12 steps, towards 0.12 eV/Å. Atoms tagged 0 stayed where the potentials put them, and those tagged 2 moved as one body. The undoped stacks' and crystalline oxides' values were calculated beforehand in the DFT code, with the same PAW files. A threshold shift is the vacuum step of a blank, which is the same stack with a layer of HfO₂, less this stack's.", "check_against_measurements": "This method missed its check: for six elements, differences between mean shifts were 0.32 V off, where 0.25 was allowed and predicting no change gives 0.44. That supports a large change's direction, and not its size. The other quantities are unchecked. No measured shift was compared for Ca.", "limits": "There is no silicon channel, gate metal or fixed charge, and the layer was put at the interface by hand. The potentials have no explicit long-range electrostatics. PET-MAD's energies favour large dipoles more than r²SCAN's do, so it probably exaggerates differences between layers. The slab's free faces can set its gap. The melt's height is fixed by an assumed volume for each oxide, which the added thickness mostly repeats.", "note": "This is one small glass. Its step scatters from glass to glass by 0.6 to 1.2 V, depending on the layer, so only the mean of many is a prediction. A state's shares are as the DFT code divides it among the atoms, and another division would give other shares.", "zero_of_the_shifts": "The blank only adds HfO₂ to HfO₂, which should shift nothing, yet its vacuum step lies 0.26 ± 0.05 V from that of the stack with no layer, for an unknown cause. So the zero of these shifts is unsure by about that much, and those from the blank were mostly more negative than the measured ones.", "threshold_shift_of_all_cells_V": {"mean": -0.554, "standard_error": 0.076, "cells": 128, "mean_from_the_stack_with_no_layer": -0.289}, "r2SCAN": {"vacuum_step_hafnia_less_silica_eV": -2.656, "slab_gap_eV": 3.156, "highest_filled_state_shares": {"O": 0.95, "Si": 0.03, "Hf": 0.0, "Ca": 0.01, "Ta": 0.01}, "lowest_empty_state_shares": {"O": 0.38, "Si": 0.0, "Hf": 0.57, "Ca": 0.0, "Ta": 0.04}, "threshold_shift_V": 1.268, "largest_force_left_eV_per_angstrom": 0.106, "dopants": {"Ca": {"effective_coordination_number": 5.21, "oxygen_bond_angstrom": 2.351, "share_of_its_oxygens_on_Si": 0.45, "share_of_its_oxygens_on_Hf": 0.45}, "Ta": {"effective_coordination_number": 5.18, "oxygen_bond_angstrom": 1.948, "share_of_its_oxygens_on_Si": 0.22, "share_of_its_oxygens_on_Hf": 0.61}}, "Si_O_Si_bridges": 46, "oxygens_on_one_Si": 7, "O_O_bonds": 0}, "structure_from_the_learned_potentials": {"cell_angstrom": [10.5, 10.5, 29.0], "elements": "O O O Si O O Si Si O O O O O O Si O O Si Si O O O Si O O Si Si Si Si O O O Si Si O O O O O O O O O Si O Si O O O O O O Si Si Si O Si O Si O Si O O Si O Si Si O O O O O O O Hf O O O Hf O O O Hf O O O O Hf Hf Hf O Hf Hf Hf O Hf Hf O Hf O Hf Hf O O O Hf Hf O O O O O Hf O O O Hf O O O Hf Hf O Hf O Hf Hf O O O O O O O O O Hf O O O O O O O Ca O Ca Ca O Ta Ta O O Ta Ta O O O O O O O O O O Ca", "tags": "0010101110110011100001100000111101010111100011001100110001111111000011002121222112111212221121211121112122122111121222122221211111122211222212121111111111111111111111", "positions_angstrom": [[1.993, 1.491, 8.919], [4.124, 2.274, 7.522], [3.459, 9.051, 15.14], [9.264, 4.665, 5.998], [9.007, 9.012, 10.238], [5.684, 2.677, 5.491], [4.704, 9.814, 9.595], [3.534, 3.888, 11.223], [8.013, 0.837, 10.302], [8.797, 4.752, 7.552], [3.662, 9.963, 17.549], [0.803, 5.868, 9.917], [2.145, 7.383, 7.982], [10.11, 0.345, 8.674], [6.292, 5.146, 10.684], [8.793, 8.979, 15.083], [3.609, 3.536, 9.677], [0.971, 0.713, 7.912], [4.201, 2.12, 5.916], [4.209, 0.537, 5.554], [8.827, 8.846, 6.008], [3.691, 2.546, 12.12], [8.715, 10.288, 9.29], [0.707, 1.694, 6.629], [6.186, 9.282, 5.987], [2.077, 8.446, 6.75], [9.853, 7.606, 6.317], [4.667, 9.713, 6.375], [4.726, 1.334, 11.871], [6.285, 6.715, 10.374], [7.522, 4.781, 11.679], [6.533, 4.444, 9.238], [0.854, 7.152, 8.947], [8.885, 3.916, 11.402], [7.365, 2.613, 7.622], [4.886, 4.811, 11.476], [4.688, 10.034, 7.964], [6.037, 9.233, 10.374], [8.008, 7.076, 17.265], [0.998, 8.496, 9.898], [4.664, 0.422, 13.248], [10.065, 7.369, 7.944], [2.804, 2.816, 5.343], [7.881, 3.848, 8.539], [3.561, 8.768, 9.954], [7.728, 1.315, 11.819], [1.689, 9.894, 7.354], [1.978, 3.761, 7.62], [10.137, 4.668, 12.145], [10.198, 7.13, 11.825], [3.549, 8.567, 6.074], [7.71, 10.076, 8.011], [6.26, 7.972, 11.39], [1.039, 5.993, 11.615], [2.926, 2.761, 8.489], [8.186, 3.61, 5.325], [1.425, 3.113, 6.235], [4.439, 0.701, 10.412], [9.032, 10.408, 14.165], [7.73, 8.063, 12.171], [9.294, 8.432, 11.734], [8.796, 2.478, 12.121], [6.229, 1.928, 11.841], [2.258, 8.658, 10.923], [9.304, 6.249, 5.581], [7.235, 2.443, 5.999], [7.643, 9.903, 6.4], [7.726, 0.898, 5.709], [8.913, 3.62, 9.797], [2.19, 9.781, 12.029], [0.268, 4.088, 5.664], [0.856, 7.983, 5.766], [8.155, 4.854, 23.623], [0.102, 8.936, 17.129], [1.611, 3.101, 23.247], [5.228, 3.915, 17.478], [8.153, 1.354, 23.618], [0.139, 10.102, 21.861], [9.526, 8.351, 22.148], [8.661, 10.376, 18.022], [9.272, 8.479, 19.954], [0.137, 3.103, 21.86], [1.568, 5.543, 17.001], [4.021, 8.456, 20.034], [7.126, 4.384, 19.092], [2.862, 10.109, 21.664], [8.841, 6.359, 14.767], [1.612, 10.102, 23.249], [1.612, 6.6, 23.242], [6.862, 6.601, 23.25], [9.356, 1.19, 20.044], [8.75, 2.98, 19.094], [4.278, 8.354, 22.145], [7.576, 10.241, 19.658], [2.906, 8.354, 23.615], [3.3, 10.29, 19.437], [3.42, 6.605, 19.46], [5.312, 1.642, 16.212], [6.858, 3.101, 23.247], [5.919, 9.668, 15.78], [5.492, 3.246, 19.39], [7.026, 0.719, 16.914], [0.463, 1.353, 23.675], [9.862, 9.472, 12.895], [2.906, 4.851, 23.613], [9.525, 1.352, 22.148], [9.692, 2.402, 15.894], [5.714, 8.356, 23.675], [5.388, 3.101, 21.857], [7.834, 0.265, 13.043], [4.22, 1.534, 19.912], [5.633, 6.781, 15.984], [0.068, 9.786, 18.916], [2.864, 6.603, 21.659], [1.681, 5.496, 19.197], [5.39, 6.604, 21.861], [4.273, 1.351, 22.147], [0.465, 4.855, 23.673], [5.387, 6.867, 18.574], [8.113, 10.102, 21.664], [6.861, 10.102, 23.247], [9.524, 4.852, 22.148], [8.156, 8.352, 23.621], [10.463, 6.603, 19.598], [0.465, 8.349, 23.674], [6.512, 5.751, 17.493], [4.816, 8.348, 17.112], [0.696, 4.211, 15.634], [2.26, 4.694, 11.662], [6.867, 1.636, 19.237], [4.275, 4.779, 20.015], [8.112, 6.602, 21.665], [0.14, 6.601, 21.853], [5.713, 4.852, 23.672], [1.528, 0.619, 19.203], [3.094, 6.9, 17.446], [4.277, 4.852, 22.143], [5.712, 1.351, 23.674], [2.859, 3.098, 21.66], [2.904, 1.354, 23.623], [10.364, 2.845, 17.917], [8.11, 3.106, 21.663], [8.025, 2.579, 17.154], [5.392, 10.103, 21.854], [1.391, 9.58, 13.97], [6.188, 9.606, 18.377], [6.882, 7.793, 14.333], [1.605, 3.044, 19.517], [3.837, 4.42, 14.956], [10.24, 5.178, 14.238], [3.863, 3.131, 16.181], [10.258, 6.18, 17.689], [1.241, 5.928, 13.355], [4.323, 0.175, 15.065], [9.562, 7.608, 16.262], [5.309, 7.698, 12.663], [0.706, 6.811, 15.55], [2.997, 1.541, 15.359], [9.69, 4.727, 20.027], [9.086, 3.635, 14.529], [2.334, 7.165, 11.61], [2.58, 3.693, 17.434], [10.4, 0.761, 14.667], [1.306, 8.195, 19.496], [8.187, 0.89, 15.365], [3.638, 6.214, 13.217]]}, "structure_after_r2SCAN": {"cell_angstrom": [10.5, 10.5, 29.0], "elements": "O O O Si O O Si Si O O O O O O Si O O Si Si O O O Si O O Si Si Si Si O O O Si Si O O O O O O O O O Si O Si O O O O O O Si Si Si O Si O Si O Si O O Si O Si Si O O O O O O O Hf O O O Hf O O O Hf O O O O Hf Hf Hf O Hf Hf Hf O Hf Hf O Hf O Hf Hf O O O Hf Hf O O O O O Hf O O O Hf O O O Hf Hf O Hf O Hf Hf O O O O O O O O O Hf O O O O O O O Ca O Ca Ca O Ta Ta O O Ta Ta O O O O O O O O O O Ca", "tags": "0010101110110011100001100000111101010111100011001100110001111111000011002121222112111212221121211121112122122111121222122221211111122211222212121111111111111111111111", "positions_angstrom": [[1.993, 1.491, 8.919], [4.124, 2.274, 7.522], [3.164, 9.194, 14.87], [9.264, 4.665, 5.998], [8.977, 9.095, 10.308], [5.684, 2.677, 5.491], [4.628, 9.887, 9.568], [3.541, 4.036, 11.176], [7.974, 0.94, 10.178], [8.797, 4.752, 7.552], [3.141, 10.118, 17.299], [0.731, 5.94, 9.983], [2.145, 7.383, 7.982], [10.11, 0.345, 8.674], [6.286, 5.24, 10.606], [8.265, 9.32, 15.046], [3.585, 3.609, 9.647], [0.971, 0.713, 7.912], [4.201, 2.12, 5.916], [4.209, 0.537, 5.554], [8.827, 8.846, 6.008], [3.625, 2.673, 12.059], [8.706, 10.318, 9.274], [0.707, 1.694, 6.629], [6.186, 9.282, 5.987], [2.077, 8.446, 6.75], [9.853, 7.606, 6.317], [4.667, 9.713, 6.375], [4.652, 1.489, 11.695], [6.243, 6.807, 10.271], [7.541, 4.904, 11.583], [6.539, 4.492, 9.194], [0.854, 7.152, 8.947], [8.841, 3.949, 11.347], [7.365, 2.613, 7.622], [4.915, 4.894, 11.423], [4.688, 10.034, 7.964], [5.975, 9.354, 10.334], [7.416, 7.213, 16.863], [0.929, 8.519, 9.866], [4.604, 0.49, 13.004], [10.065, 7.369, 7.944], [2.804, 2.816, 5.343], [7.881, 3.848, 8.539], [3.488, 8.858, 9.996], [7.6, 1.424, 11.654], [1.689, 9.894, 7.354], [1.978, 3.761, 7.62], [10.108, 4.69, 12.052], [10.033, 7.15, 12.016], [3.549, 8.567, 6.074], [7.71, 10.076, 8.011], [6.148, 8.053, 11.29], [1.043, 6.076, 11.647], [2.926, 2.761, 8.489], [8.186, 3.61, 5.325], [1.425, 3.113, 6.235], [4.344, 0.825, 10.272], [8.655, 10.631, 14.07], [7.568, 8.13, 12.142], [9.143, 8.494, 11.81], [8.689, 2.528, 12.098], [6.138, 2.115, 11.624], [2.143, 8.796, 10.908], [9.304, 6.249, 5.581], [7.235, 2.443, 5.999], [7.643, 9.903, 6.4], [7.726, 0.898, 5.709], [8.915, 3.594, 9.772], [1.982, 10.013, 11.898], [0.268, 4.088, 5.664], [0.856, 7.983, 5.766], [7.545, 5.086, 23.343], [-0.327, 9.14, 16.854], [1.001, 3.333, 22.967], [4.682, 4.059, 17.2], [7.542, 1.587, 23.338], [-0.471, 10.334, 21.581], [8.916, 8.583, 21.868], [8.166, 10.609, 17.73], [8.709, 8.726, 19.668], [-0.473, 3.335, 21.579], [1.011, 5.682, 16.772], [3.468, 8.648, 19.768], [6.537, 4.611, 18.824], [2.252, 10.341, 21.383], [8.452, 6.753, 14.441], [1.001, 10.334, 22.969], [1.002, 6.833, 22.962], [6.252, 6.834, 22.97], [8.806, 1.464, 19.769], [8.2, 3.253, 18.829], [3.667, 8.586, 21.865], [7.057, 10.426, 19.361], [2.296, 8.586, 23.335], [2.751, 10.478, 19.16], [2.875, 6.805, 19.165], [4.829, 1.8, 15.965], [6.248, 3.333, 22.967], [5.543, 9.857, 15.618], [4.94, 3.44, 19.113], [6.607, 0.995, 16.643], [-0.148, 1.585, 23.395], [9.641, 9.566, 12.984], [2.296, 5.083, 23.333], [8.915, 1.584, 21.867], [9.186, 2.806, 15.61], [5.104, 8.588, 23.395], [4.777, 3.333, 21.577], [7.58, 0.317, 12.819], [3.642, 1.742, 19.631], [5.022, 6.943, 15.657], [-0.446, 9.987, 18.594], [2.254, 6.836, 21.379], [1.121, 5.679, 18.948], [4.78, 6.836, 21.58], [3.663, 1.583, 21.867], [-0.146, 5.087, 23.393], [4.838, 7.044, 18.266], [7.503, 10.334, 21.384], [6.25, 10.334, 22.967], [8.913, 5.084, 21.868], [7.546, 8.584, 23.341], [9.938, 6.821, 19.343], [-0.146, 8.581, 23.394], [5.917, 5.9, 17.165], [4.321, 8.558, 16.84], [0.21, 4.411, 15.366], [2.306, 4.886, 11.607], [6.327, 1.847, 18.908], [3.706, 4.983, 19.735], [7.502, 6.834, 21.385], [-0.47, 6.834, 21.573], [5.103, 5.084, 23.392], [0.999, 0.83, 18.864], [2.531, 7.039, 17.174], [3.666, 5.084, 21.863], [5.101, 1.584, 23.394], [2.248, 3.33, 21.38], [2.294, 1.586, 23.343], [9.838, 3.226, 17.675], [7.499, 3.338, 21.383], [7.512, 2.896, 16.881], [4.782, 10.335, 21.574], [1.127, 10.193, 13.816], [5.663, 9.766, 18.18], [6.494, 8.051, 14.219], [1.109, 3.2, 19.203], [3.495, 4.493, 14.675], [9.881, 5.535, 13.927], [3.353, 3.223, 15.881], [9.704, 6.432, 17.449], [1.18, 5.918, 13.369], [4.028, 0.322, 14.756], [9.06, 7.801, 16.01], [5.115, 7.821, 12.499], [0.21, 6.976, 15.326], [2.593, 1.606, 14.94], [9.078, 4.994, 19.772], [8.587, 4.096, 14.29], [2.188, 7.357, 11.701], [2.068, 3.814, 17.126], [9.952, 1.099, 14.559], [0.768, 8.42, 19.252], [7.692, 1.255, 15.061], [3.493, 6.452, 13.326]]}, "run_times": ["melt and quench of 2 cells with the learned potential PET-MAD, 64 runs (166 atoms): 2,098 to 5,606 s each on 4 vCPUs (AMD EPYC, Intel Xeon).", "r²SCAN relaxation, 128 runs (166 atoms): 123 to 838 s each on 16 vCPUs (AMD EPYC, Intel Xeon).", "HSE06 single point, 4 runs (166 atoms): 647 to 908 s each on 16 vCPUs (AMD EPYC, Intel Xeon)."]}